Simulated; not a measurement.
{"formula": "AgSbO3", "space_group": "Fd-3m", "property": "dielectric response", "method": {"name": "r²SCAN perturbation theory, at 0 K", "program": "dft", "known_error": "In our tests against measurements, in r²SCAN, electronic permittivities under 5, in transition metals' compounds, were typically 10% off (4 crystals)."}, "notes": ["In our tests on crystals that have gaps under 1.5 eV and no Pb or Bi, the electronic permittivity was up to 40% off.", "The indices and the reflectance, at normal incidence, hold well below the gap and above the vibrations, and the polarisability is by Clausius and Mossotti's relation.", "Tensors have x along a and y in the plane of a and b, and a Born tensor is that of the atom at its site's listed position, with a row for each direction of the field.", "The listed frequencies are harmonic, at Γ and transverse, with each degenerate set given once, and a negative one is imaginary. Stability away from Γ wasn't calculated.", "The values leave out spin–orbit coupling.", "The remaining notes are on the crystal's structure and ground state.", "r²SCAN puts Cu's and Ag's filled d levels too high, so such a compound's gap is typically 0.8 to 1.5 eV too narrow, and can close.", "With spin–orbit coupling a gap in r²SCAN is usually too narrow, so it needn't be nearer the real one than the gap without."], "caution": "Some of these results are doubtful; see the notes after them.", "structure": {"origin_choice": 2, "cell": {"a": 10.285}, "sites": [["Ag", "16c", 0, 0, 0], ["Sb", "16d", 0.5, 0.5, 0.5], ["O", "48f", 0.4257, 0.125, 0.125]], "relaxed_in": "r²SCAN", "starting_structure": "a measured one from the Crystallography Open Database"}, "values": {"static_permittivity": null, "electronic_permittivity": 4.25, "ionic_permittivity": null, "refractive_index": 2.06, "principal_refractive_indices": [2.061, 2.061, 2.061], "birefringence": 0.0, "reflectance_below_the_gap": 0.12, "electronic_polarisability_Å3_per_formula_unit": 8.44, "static_permittivity_tensor": null, "electronic_permittivity_tensor": [[4.25, 0, 0], [0, 4.25, 0], [0, 0, 4.25]], "born_charges_e": [{"site": "Ag", "mean": 1.37, "tensor": [[1.37, -0.44, -0.44], [-0.44, 1.37, -0.44], [-0.44, -0.44, 1.37]]}, {"site": "Sb", "mean": 4.97, "tensor": [[4.97, 0.11, 0.11], [0.11, 4.97, 0.11], [0.11, 0.11, 4.97]]}, {"site": "O", "mean": -2.11, "tensor": [[-1.84, 0, 0], [0, -2.25, -0.82], [0, -0.82, -2.25]]}], "infrared_active_frequencies_cm-1": [25, 97, 224, 315, 418, 702], "permittivity_that_each_adds": null, "other_optical_frequencies_cm-1": [-39, 72, 76, 153, 167, 181, 254, 275, 308, 331, 445, 449, 454, 492, 618, 766, 824], "highest_polar_longitudinal_frequency_cm-1": 776}, "ground_state": {"method": "r²SCAN", "program": "dft", "energy_above_hull_meV_per_atom": 0, "magnetic_order": "none"}, "notes_on_the_results": {"notes": ["The least direct gap is only 0.95 eV in r²SCAN, whose gaps are usually too narrow, so the electronic permittivity and the figures that follow from it may be too large. In our tests r²SCAN's ε∞ was 7% above measurement in GaAs, but 29% in Cu₂O, whose band edge has d states.", "The static permittivity is too unsure to count as a result. A vibration at Γ is imaginary, at 39i cm⁻¹, so in r²SCAN the crystal would distort, unless zero-point motion or heat holds it. The ions' response holds only at a minimum. Moving the atoms along the vibration at 39i cm⁻¹ would lower the space group to F-43m. As calculated, the static permittivity would be 11.4.", "The lowest optical vibration's kinetic energy is 100% Ag, and the highest one's 100% O.", "The structure's symmetry forbids piezoelectricity."]}, "run_times": {"this_property": ["r²SCAN DFPT Γ-point phonons, permittivity and Born charges with their ground state (20 atoms, 5×5×5 k-mesh, 6×6×6 k-mesh for the field's response in a reduced basis): 6.5 min on 16 vCPUs (AMD EPYC)."]}}